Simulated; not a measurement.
{"formula": "BaGa2Se2S2", "space_group": "Cccm", "property": "Bader charges", "method": {"name": "r²SCAN+rVV10, with Bader's analysis of the density", "program": "our DFT code", "known_error": "In our tests on over 100 crystals, our DFT code's and VASP's mean charges of an element differed by 0.01 e in the median, and by about 0.3 e at most, in perchlorates, where our DFT code's match a calculation with all the electrons."}, "notes": ["A Bader charge is not an oxidation state: in a salt it's usually smaller, and in an alloy it also counts how the atoms share the space.", "Our own script averages the atoms' charges, and gives any maximum of the density on a bond between two like atoms of a non-metal or metalloid to those atoms.", "The remaining notes are on the crystal's structure and ground state.", "The gap in r²SCAN+rVV10 is typically 20 to 30% too narrow, by our tests."], "values": {"mean_charges_e": {"Ba": 1.53, "Ga": 1.2, "Se": -0.92, "S": -1.04}, "mean_basin_volumes_Å3": {"Ba": 27.4, "Ga": 13.0, "Se": 34.2, "S": 32.0}}, "structure": {"cell": {"a": 6.145, "b": 11.006, "c": 11.214}, "sites": [["Ba", "4a", 0, 0, 0.25], ["Ga", "8l", 0.0077, 0.2567, 0], ["Se", "8l", 0.2431, 0.9156, 0], ["S", "8k", 0.25, 0.25, 0.1556]], "relaxed_in": "r²SCAN+rVV10", "starting_structure": "a calculated one, made by putting other elements into a structure from the Materials Project or the Crystallography Open Database and relaxing it with the learned potential PET-OMat"}, "ground_state": {"method": "r²SCAN+rVV10", "program": "our DFT code", "energy_above_hull_meV_per_atom": 11, "magnetic_order": "none"}, "run_times": {"this_property": ["Our DFT code, r²SCAN+rVV10 single point with Bader charges (14 atoms, 108 k-points): 39 s on 4 vCPUs (AMD EPYC)."]}}